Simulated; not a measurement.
{"formula": "MgMnTe2", "space_group": "P-4m2", "property": "magnetic ordering temperature, exchange couplings and magnons", "method": {"name": "r²SCAN linear response, with a classical Monte Carlo", "program": "The DFT code and UppASD 6.0.2"}, "notes": ["The spins are turned slightly, with all the electrons free to relax, and the energy is mapped on E = −Σ J e·e over pairs of unit vectors, so a positive J favours parallel spins.", "The magnons are from linear spin-wave theory without anisotropy.", "The Curie–Weiss temperature is much rougher than an ordering temperature, and can have the wrong sign where couplings compete.", "A coupling's neighbours are the number of such pairs that an atom of its first site has, on average.", "With the same couplings, quantum spins S would have mean-field and Curie–Weiss temperatures (S + 1)/S times as large as these classical ones.", "The values leave out spin–orbit coupling.", "The remaining notes are on the crystal's structure and ground state.", "Without a U, the gap in r²SCAN+rVV10 of a compound with moments on an open d shell can be several times too narrow.", "With spin–orbit coupling a gap in r²SCAN+rVV10 is usually too narrow, so it needn't be nearer the real one than the gap without.", "r²SCAN+rVV10 can choose the wrong magnetic order, or give one to a crystal that really has none."], "structure": {"cell": {"a": 4.495, "c": 6.363}, "sites": [["Mg", "1a", 0, 0, 0], ["Mn", "1c", 0.5, 0.5, 0.5], ["Te", "2g", 0, 0.5, 0.2576]], "relaxed_in": "r²SCAN+rVV10", "starting_structure": "a calculated one from the Materials Project"}, "values": {"neel_temperature_K": 127, "mean_field_temperature_K": 206, "curie_weiss_temperature_K": -210, "model_keeps_the_order": true, "magnon_bandwidth_meV": 22, "fastest_magnon_speed_km_per_s": 11, "slowest_magnon_speed_km_per_s": 4.8, "mean_spins_with_what_they_induce_μB": {"Mn": 4.9}, "chief_couplings": [{"pair": "Mn–Mn", "distance_Å": 4.49, "neighbours": 4, "spins": "opposed", "J_meV": -12.7}, {"pair": "Mn–Mn", "distance_Å": 6.36, "neighbours": 2, "spins": "opposed", "J_meV": -0.09}, {"pair": "Mn–Mn", "distance_Å": 6.36, "neighbours": 4, "spins": "parallel", "J_meV": 0.02}, {"pair": "Mn–Mn", "distance_Å": 8.99, "neighbours": 8, "spins": "opposed", "J_meV": -0.43}, {"pair": "Mn–Mn", "distance_Å": 8.99, "neighbours": 4, "spins": "parallel", "J_meV": -0.13}]}, "ground_state": {"method": "r²SCAN+rVV10", "program": "dft", "energy_above_hull_meV_per_atom": 19, "magnetic_order": "antiferromagnetic"}, "notes_on_the_results": {"notes": ["In this calculation it is an insulator.", "All of one atom's couplings add up to: Mn +53.3 meV. In such a sum each counts as positive where it favours this order. The model fades them out between 7 and 14 Å, and each sum is of the faded ones, though the chief couplings are given whole. In the model, parallel spins lie 54 meV per spin above this order, with the structure held.", "In the model this order is stable against every small turn, so no spiral, canting or other order lies lower.", "The response is on a k-mesh of 75 points, with a smearing of 0.05 eV.", "For Cr, Mn, Fe and Ni, r²SCAN's couplings are usually too strong (judging by Alaei et al., arXiv:2504.15764). Classical spins order too low, which partly hides that in the temperature."]}, "run_times": {"this_property": ["r²SCAN single point (8 atoms, 75 k-points, spin-polarised, light settings): 8 s on 4 vCPUs (AMD EPYC).", "r²SCAN single point with exchange couplings (8 atoms, 75 k-points, spin-polarised): 2.0 min on 16 vCPUs (Intel Xeon).", "UppASD, classical Heisenberg Monte Carlo temperature scan with the model's ground state and spin waves (2 spins and 80 couplings per cell, supercells of some thousands of spins): 90 s on 2 vCPUs (AMD EPYC).", "Together these used 36 vCPU-minutes."]}}